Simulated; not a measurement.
{"formula": "Ba2Cu2ThSe5", "space_group": "C2/m", "property": "phonon spectrum", "method": {"name": "harmonic phonons by finite displacements in r²SCAN+rVV10", "program": "The DFT code for the forces and phonopy 4.13 for the interpolation, with our own scripts for the force constants and sums", "known_error": "In our tests of r²SCAN on insulators without moments, the highest optical frequency at Γ, without any longitudinal shift, was typically 1.3% from the measured one (91 crystals) and the entropy at 298 K 1.2% (62), with nine in ten within about 6 and 4%, but one soft polar mode was 30% too low."}, "notes": ["The force constants are from frozen waves at 6 distinct wavevectors, on a superlattice that is at least 8 Å across.", "The LO–TO splitting is from Born charges and ε∞ found by perturbation theory with r²SCAN.", "The optical frequencies at Γ are without the shift of the longitudinal modes.", "On a superlattice under 10 Å across the displacements may be off by 5% or more, since it has few of the long waves on which they rest.", "The sums over the modes are given whether or not the crystal survives to each temperature, and leave out anharmonicity and thermal expansion.", "An instability between the calculated wavevectors could be missed, as could a weak one to a uniform strain.", "The Debye temperature is that of a Debye spectrum with the same mean frequency, and can lie far from the usual one, which rests on the sound waves.", "The dispersion's lines are in the reciprocal axes of the conventional cell, and run from Γ up to the wave that doubles the primitive cell. A point with * is interpolated, which is least sure for the lowest branches, and can make a real mode imaginary. At ζ = 0 the longitudinal modes have their shift for that direction. On a superlattice under 10 Å across, a low mode with * can be off by half or more, as one was in our test of HfVGe.", "Wavevectors q are in the reciprocal axes of the conventional cell.", "The vibrations are calculated without spin–orbit coupling, which can shift them with such heavy atoms.", "The remaining notes are on the crystal's structure and ground state.", "r²SCAN+rVV10 puts Cu's and Ag's filled d levels too high, so such a compound's gap is typically 0.6 to 1.1 eV too narrow, and can close."], "values": {"has_imaginary_modes": false, "highest_frequency_cm-1": 219, "optical_frequencies_at_gamma_cm-1": [57, 58, 63, 65, 68, 76, 84, 85, 86, 96, 99, 129, 130, 134, 135, 136, 141, 144, 149, 160, 162, 162, 171, 173, 177, 185, 216], "highest_longitudinal_frequency_at_gamma_cm-1": 219, "frequencies_at_zone_boundary_cm-1": {"q = (1, 0, 0)": [32, 37, 38, 49, 51, 60, 61, 67, 73, 80, 84, 84, 102, 108, 128, 133, 134, 134, 134, 140, 148, 154, 156, 161, 165, 165, 181, 185, 198, 218], "q = (0, 0, 1/2)": [34, 35, 38, 38, 58, 62, 67, 69, 76, 78, 84, 86, 86, 104, 129, 130, 133, 136, 136, 144, 145, 160, 160, 161, 163, 173, 174, 182, 203, 219], "q = (1, 0, 1/2)": [41, 44, 45, 45, 48, 56, 64, 70, 70, 78, 86, 90, 91, 104, 127, 129, 134, 134, 136, 143, 146, 160, 162, 162, 164, 170, 179, 184, 193, 216], "q = (1/2, 1/2, 1/2)": [55, 57, 61, 63, 69, 76, 78, 80, 81, 82, 90, 95, 97, 117, 130, 131, 137, 140, 141, 142, 149, 152, 155, 166, 167, 170, 178, 180, 183, 212], "q = (1/2, 1/2, 0)": [56, 59, 60, 63, 72, 76, 76, 78, 79, 86, 89, 94, 95, 117, 127, 131, 135, 139, 146, 148, 149, 151, 153, 166, 168, 169, 179, 182, 183, 211]}, "dispersion_cm-1": {"(ζ, 0, 0)": {"ζ = 0": [0, 0, 0, 57, 59, 63, 65, 68, 76, 84, 86, 95, 96, 99, 129, 130, 135, 135, 140, 141, 146, 149, 162, 162, 166, 171, 173, 185, 201, 217], "ζ = 1/2*": [20, 30, 40, 47, 52, 62, 64, 66, 73, 82, 85, 86, 100, 109, 129, 129, 133, 134, 139, 140, 147, 151, 161, 161, 164, 167, 179, 185, 199, 217], "ζ = 1": [32, 37, 38, 49, 51, 60, 61, 67, 73, 80, 84, 84, 102, 108, 128, 133, 134, 134, 134, 140, 148, 154, 156, 161, 165, 165, 181, 185, 198, 218]}, "(0, ζ, 0)": {"ζ = 0": [0, 0, 0, 57, 58, 63, 65, 69, 76, 84, 85, 86, 96, 99, 129, 130, 135, 135, 141, 144, 149, 156, 160, 162, 171, 173, 177, 185, 190, 216], "ζ = 1/2*": [56, 58, 59, 65, 71, 77, 78, 80, 81, 82, 85, 93, 99, 117, 130, 130, 136, 138, 143, 148, 150, 151, 153, 167, 167, 169, 180, 180, 183, 211], "ζ = 1": [32, 37, 38, 49, 51, 60, 61, 67, 73, 80, 84, 84, 102, 108, 128, 133, 134, 134, 134, 140, 148, 154, 156, 161, 165, 165, 181, 185, 198, 218]}, "(0, 0, ζ)": {"ζ = 0": [0, 0, 0, 57, 62, 63, 65, 68, 79, 84, 85, 86, 96, 99, 129, 130, 135, 135, 135, 141, 149, 156, 161, 162, 162, 173, 173, 185, 202, 219], "ζ = 1/4*": [19, 19, 34, 50, 52, 66, 68, 69, 79, 81, 85, 86, 89, 102, 129, 130, 133, 135, 136, 142, 147, 158, 161, 161, 163, 172, 174, 183, 202, 219], "ζ = 1/2": [34, 35, 38, 38, 58, 62, 67, 69, 76, 78, 84, 86, 86, 104, 129, 130, 133, 136, 136, 144, 145, 160, 160, 161, 163, 173, 174, 182, 203, 219]}}, "density_of_states": {"bin_width_cm-1": 20, "percent_of_modes": [0, 2, 10, 16, 15, 3, 15, 15, 14, 6, 3]}, "mean_frequency_cm-1": 119, "mean_frequency_by_element_cm-1": {"Ba": 84, "Cu": 115, "Th": 101, "Se": 138}, "debye_temperature_of_the_mean_frequency_K": 228, "widest_gap_cm-1": 0, "zero_point_energy_meV_per_atom": 22.1, "vibrational_free_energy_meV_per_atom": {"50 K": 21, "100 K": 15, "200 K": -11, "298 K": -49, "600 K": -209, "1000 K": -482}, "vibrational_entropy_J_per_K_mol_atoms": {"50 K": 6.4, "100 K": 17.1, "200 K": 32.2, "298 K": 41.6, "600 K": 58.8, "1000 K": 71.5}, "isochoric_heat_capacity_J_per_K_mol_atoms": {"50 K": 11.2, "100 K": 19.3, "200 K": 23.3, "298 K": 24.2, "600 K": 24.7, "1000 K": 24.9}, "isochoric_specific_heat_at_298_K_J_per_g_K": 0.235, "mean_on_site_force_constant_N_per_m": {"Ba": 65, "Cu": 57, "Th": 174, "Se": 97}, "rms_displacement_along_one_axis_at_298_K_Å": {"Ba": 0.109, "Cu": 0.122, "Th": 0.084, "Se": 0.097}, "rms_displacement_along_one_axis_at_0_K_Å": {"Ba": 0.041, "Cu": 0.052, "Th": 0.031, "Se": 0.043}, "rms_displacement_by_axis_at_298_K_Å": {"Ba": {"a": 0.109, "b": 0.094, "c": 0.124}, "Cu": {"a": 0.122, "b": 0.129, "c": 0.109}, "Th": {"a": 0.093, "b": 0.076, "c": 0.085}, "Se": {"a": 0.1, "b": 0.095, "c": 0.098}}}, "structure": {"cell": {"a": 14.08, "b": 4.255, "c": 9.734, "beta": 115.63}, "sites": [["Ba", "4i", 0.1753, 0, 0.6928], ["Cu", "4i", 0.4482, 0, 0.7084], ["Th", "2a", 0, 0, 0], ["Se", "2d", 0, 0.5, 0.5], ["Se", "4i", 0.149, 0, 0.3165], ["Se", "4i", 0.3807, 0, 0.0652]], "relaxed_in": "r²SCAN+rVV10", "starting_structure": "a calculated one from the Open Quantum Materials Database"}, "ground_state": {"method": "r²SCAN+rVV10", "program": "dft", "energy_above_hull_meV_per_atom": 0, "magnetic_order": "none"}, "notes_on_the_results": {"notes": ["The zone's boundary is listed only where a wave doubles the cell. The softest mode there has 35% of its kinetic energy on Ba, 32% on Se and 26% on Th.", "The spectrum has no gap wider than 6 cm⁻¹."]}, "run_times": {"this_property": ["r²SCAN+rVV10 single point, 90 runs: from 15 s (10 atoms, 240 k-points) to 84 s (20 atoms, 120 k-points) on 16 vCPUs (AMD EPYC), summing to 67 min.", "r²SCAN DFPT permittivity and Born charges with their ground state (10 atoms, 108 k-points, further k-points of its own for the field's response): 61 s on 16 vCPUs (AMD EPYC).", "phonopy, phonon spectrum and thermal properties from given force constants (10 atoms): 4 s on 4 vCPUs (AMD EPYC).", "phonopy, phonon density of states from given force constants (10 atoms): 3 s on 4 vCPUs (AMD EPYC).", "phonopy, phonon dispersion from given force constants (10 atoms): 1 s on 4 vCPUs (AMD EPYC).", "Together these used 18 vCPU-hours."]}}